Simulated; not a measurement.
{"fragment": "O3", "formula": "O3", "covered_by": "(EtCp)*, 3 in the cell, or 1.8 a nm²", "abbreviations": {"EtCp": "ethylcyclopentadienyl, C7H9"}, "face": "Ru(10-15)", "about": "Part of a network of reactions for the thermal atomic layer deposition of Ru on itself. The slab was cut from the crystal at rev-vdW-DF2's lattice (a = 2.711, c = 4.276 Å), and is 7.2 Å thick, with its lowest 50% of atoms held. It has narrow (0001) terraces, between steps of both close-packed sorts. In rev-vdW-DF2's tests of this slab with Cl, CO and an adatom, a finer k-mesh than the energies' moved an energy of adsorption by up to 0.01 eV (0.6%), a wider cell (where the site was the same) by 0.01 eV (0.6%), and more held layers by 0.13 eV (7.0%), where the percentages are of those energies' mean size.", "method": "Plane-wave PAW DFT in our DFT code. rev-vdW-DF2 made the structures and vibrations, from starts that learned potentials proposed, and r²SCAN+rVV10, optB88-vdW and RPBE are single points on those structures. optB88-vdW is close kin to rev-vdW-DF2, so their agreement shows little. RPBE has no dispersion, so it binds large fragments too weakly, to the slab and to each other. A star marks what is adsorbed. Energies are electronic, with no zero-point energy unless they say so. PET-MAD ran with D3 dispersion. The slab is Ru100, with its lowest 50 atoms held, in a cell of 1.69 nm² by 25 Å, with a dipole correction. Its k-mesh is 2×2 shifted for structures and 2×2 shifted for energies, which are extrapolated from a Gaussian smearing of 0.2 eV. Each energy had a search for lower electronic states. rev-vdW-DF2's also tested for a magnet, and the other methods have spin only where it found one. In a bond or a structure the slab's atoms are marked (s) and the layer's (l), and z is from the slab's highest atom under the layer alone. Atoms count as bonded within 1.22 times the sum of their covalent radii plus 0.1 Å, and hollows of different stacking aren't told apart. Wavenumbers are with the slab held still, so by the reduced mass the stretch of a bond to one of its atoms is too low, by up to about half where that atom is much the lighter. The layer is held still too, so the stretch of a heavy atom's bond to one of its light atoms can be several times too low. The layer's copies are spectators, and whatever the equation names is added to them. Every structure has that same count, which stay whole on the slab but are arranged anew, and its energy is taken against the layer alone, as its own search arranged it, which needn't be the lowest way. What is added can squeeze the spectators into the rest of a small cell, which can cost more than on a wide face at this coverage. Only a metal atom that is added, bare or in a complex, may bond to spectators, and not if one of its ligands is their like. Any other bond to one counts as another species, and so as another step. Whether such a layer would form, or last at a process's temperature, isn't tested here.", "the_layer_alone_in_rev-vdW-DF2": {"copies_by_their_bonds": {"C to 1 Ru (×4)": 2, "C to 1 Ru (×5)": 1}}, "known_errors": ["Against 9 binding energies of H, O and small molecules on Ru, Rh and Ir, derived from measurements, the mean absolute error was 0.33 eV (29% of the mean size) in rev-vdW-DF2, 0.49 (43%) in r²SCAN+rVV10, 0.33 (29%) in optB88-vdW and 0.29 (25%) in RPBE. In rev-vdW-DF2, all of them were too strong. RPBE's error is mostly that of NH₃ and two alkanes, which it binds too weakly or not at all. In rev-vdW-DF2, 7 differences between them of over 0.2 eV (0.61 on average) were 25% off, and 100% had the right sign. So rev-vdW-DF2 missed our pass mark (0.2 eV and 25%, with differences under 50% off and 85% right in sign). Trends between faces are barely tested. No measured case had a halogen, a precursor or a large ligand, or was on Mo or a compound.", "That check is of clean faces. Among spectators only two values were checked, water's binding among O on Ru and CO's barrier to burning among O on Rh (with 0.44 of a layer, against the measured 0.5), and the mean absolute error was 0.18 eV (20% of the mean size) in rev-vdW-DF2, 0.33 (37%) in r²SCAN+rVV10, 0.18 (21%) in optB88-vdW and 0.27 (30%) in RPBE. These are too few for a pass.", "A lower arrangement may exist. A fragment that is no step's reactant has seldom had such a start.", "Of 161 random states and tops on covered faces, a search twice as long from another seed found one lower by over 0.1 eV for 29 (18%), by 1.12 eV at most, and only a higher one for 25. It found one for 1 of the 2 that had none.", "In 14 random cases with no spin in the narrower cells, VASP's r²SCAN+rVV10 gave the saddles' heights over their two ends within 0.008 eV of this program's on average (1.0% of their mean size), and 0.04 eV at worst."], "search": "The learned potential PET-MAD relaxed 56 starts, and then 64 changes to the lowest. The starts brought the free molecule down onto the layer or into a hole in it, or took its poses from the clean face, so a lower form may lie behind a barrier. Some were set aside, as it broke up (43 starts). Another learned potential relaxed the lowest again. DFT relaxed 5 of the proposed structures.", "reaction": "O3(g) → O3*", "its_energy_eV": {"covered": {"rev-vdW-DF2": -1.04, "r²SCAN+rVV10": -1.26, "optB88-vdW": -1.16, "RPBE": -0.59, "range": "0.67 eV, 66% of their mean size (0.22 eV without RPBE)", "signs": "agree"}, "clean": {"rev-vdW-DF2": -4.0, "r²SCAN+rVV10": -4.37, "optB88-vdW": -4.08, "RPBE": -3.33}}, "entrance": "PET-MAD pressed the molecule through the layer onto the slab and lifted it off in several ways, and DFT relaxed only the highest point of the lowest one or two, with the height of its centre held and springs that keep its bonds from stretching far, which can raise it. A point whose layer then moved by over 0.8 Å is passed over, so the easiest way in may be lower. It lay 5.7 Å from the slab, and at -0.63 eV against the free molecule in rev-vdW-DF2. So no clear barrier over the gas was seen, but the potential may hide one further in. The layer moved by up to 0.7 Å in that relaxation, so a point further in may lie higher.", "in_rev-vdW-DF2": {"bonded": "it lies clear of the slab", "bonded_on_the_clean_face": "O to 1 Ru (×2)", "bonds_to_the_slab_Å": "none, and the nearest contact is 3.91 Å", "own_bonds_Å": {"O1–O2": 1.31, "O2–O3": 1.35}, "bader_charge_e": -0.59, "bader_charges_e": {"O1": -0.29, "O2": 0.09, "O3": -0.39}, "work_function_eV": {"the_layer_alone": 3.8, "with_it": 4.62}, "moment_of_the_cell_μB": 0.64, "wavenumbers_cm-1": "29 38 66 90 101 139 626 865 1036", "to_the_nearest_spectators_Å": ["O3–H(l) 2.08", "O3–H(l) 2.12", "O1–H(l) 2.26"], "structure_Å": "O1 0.00 0.00 4.73; O2 0.31 1.15 4.19; O3 0.08 1.26 2.87; H(l) -1.80 1.74 2.12; H(l) 1.19 3.02 2.49; H(l) 1.12 -1.27 3.23"}, "notes": ["Some of the clean face's values are from a cell of another width.", "O3* is bound differently on the clean face (O to 1 Ru (×2)), so the two faces' values are of unlike states."], "doubts": ["Some of these results are doubtful; see the notes after them."], "notes_on_the_results": {"doubts": ["O3* has no bond to the surface, but a Bader charge of -0.59 e in rev-vdW-DF2. The energy of such a transfer of charge depends on the cell's area, and these functionals tend to overstate it.", "In rev-vdW-DF2 4 of 5 starts of O3* didn't stay as they were. The lowest of those became 3 O*, 7.81 eV below the given state, which may be short-lived.", "On PET-MAD 43 of 56 starts of O3* broke up, so it may split where it reaches the slab, as most of those starts put it in a ready hole in the layer. Its state is only the lowest that stayed whole.", "In rev-vdW-DF2 1 of 2 starts of O3* on the clean face didn't stay as they were. The lowest of those became O2* + O*, 2.28 eV below the given state, which may be short-lived.", "On PET-MAD 47 of 48 starts of O3* on the clean face broke up, so it may split as it lands. Its state is only the lowest that stayed whole."]}, "run_times": ["a search for a fragment's layers with the learned potential PET-MAD (260 atoms): 8,901 s on 16 vCPUs (AMD EPYC).", "anneals by molecular dynamics, and relaxations with a learned potential, and not DFT (148 atoms): 145 s on one shared H100.", "relaxations with a learned potential, and not DFT, 2 runs (148 to 151 atoms): 2 to 3 s each on one shared H100.", "rev-vdW-DF2 relaxation of a slab in our DFT code, 10 runs (148 to 151 atoms): 426 to 5,497 s each on 16 vCPUs (AMD EPYC, Intel Xeon).", "rev-vdW-DF2 single point on a slab in our DFT code, with a search for lower electronic states, 6 runs (148 to 151 atoms): 83 to 2,064 s each on 16 vCPUs (AMD EPYC, Intel Xeon).", "a search for a fragment's poses with the learned potential PET-MAD (103 atoms): 1,063 s on 16 vCPUs (AMD EPYC).", "a search for a fragment's poses among spectators with the learned potential PET-MAD (151 atoms): 1,688 s on 16 vCPUs (AMD EPYC).", "r²SCAN+rVV10 single point on a slab in our DFT code, with a search for lower electronic states, 4 runs (148 to 151 atoms): 333 to 6,554 s each on 16 vCPUs (AMD EPYC, Intel Xeon).", "optB88-vdW single point on a slab in our DFT code, with a search for lower electronic states, 4 runs (148 to 151 atoms): 122 to 701 s each on 16 vCPUs (AMD EPYC, Intel Xeon).", "RPBE single point on a slab in our DFT code, with a search for lower electronic states, 4 runs (148 to 151 atoms): 98 to 1,228 s each on 16 vCPUs (AMD EPYC, Intel Xeon).", "rev-vdW-DF2 relaxation with a molecule's height held in our DFT code, with the learned potential PET-MAD choosing the steps, 2 runs (151 atoms): 373 to 597 s each on 16 vCPUs (AMD EPYC, Intel Xeon).", "rev-vdW-DF2 force constants of an adsorbate by finite differences in our DFT code (151 atoms): 2,295 s on 16 vCPUs (Intel Xeon)."]}